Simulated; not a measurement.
{"formula": "Ag2U3S8", "space_group": "C2/m", "property": "Bader charges", "method": {"name": "r²SCAN+rVV10, with Bader's analysis of the density", "program": "our DFT code", "known_error": "In our tests on over 100 crystals, our DFT code's and VASP's mean charges of an element differed by 0.01 e in the median, and by about 0.3 e at most, in perchlorates, where our DFT code's match a calculation with all the electrons."}, "notes": ["Sites are numbered by element in the order of the structure's list, and are given only where an element's atoms differ by 0.05 e or more.", "A Bader charge is not an oxidation state: in a salt it's usually smaller, and in an alloy it also counts how the atoms share the space.", "Our own script averages the atoms' charges, and gives any maximum of the density on a bond between two like atoms of a non-metal or metalloid to those atoms.", "The values leave out spin–orbit coupling.", "The remaining notes are on the crystal's structure and ground state.", "A partly filled 5f shell has several states in r²SCAN, and a calculation can end in one that is up to 0.1 eV per atom above the lowest, with another gap and another ranking of the magnetic orders.", "The ground state's moments on uranium are the spins alone, without the orbital moments that spin–orbit coupling brings. The real moments on uranium, and their order, may be quite different, or they may vanish.", "r²SCAN puts the filled 5f levels of uranium too high and the empty ones too low, so the real gap may be much wider than r²SCAN's.", "The ground state's two gaps alone don't show whether spin–orbit coupling has inverted the bands.", "r²SCAN+rVV10 can choose the wrong magnetic order, or give one to a crystal that really has none."], "structure": {"cell": {"a": 11.765, "b": 7.893, "c": 6.903, "beta": 96.2}, "sites": [["Ag", "4i", 0.2885, 0, 0.9446], ["U", "2a", 0, 0, 0], ["U", "4h", 0, 0.2562, 0.5], ["S", "4i", 0.1174, 0, 0.3485], ["S", "4i", 0.3795, 0, 0.6209], ["S", "8j", 0.1205, 0.2367, 0.8508]], "relaxed_in": "r²SCAN+rVV10", "starting_structure": "a calculated one from the Alexandria database"}, "values": {"mean_charges_e": {"Ag": 0.52, "U": 2.14, "S": -0.93}, "charges_of_unlike_sites_e": {"S1": -0.98, "S2": -0.92, "S3": -0.91}, "mean_basin_volumes_Å3": {"Ag": 20.2, "U": 18.8, "S": 27.7}}, "ground_state": {"method": "r²SCAN+rVV10", "program": "our DFT code", "energy_above_hull_meV_per_atom": 75, "magnetic_order": "ferrimagnetic"}, "run_times": {"this_property": ["Our DFT code, r²SCAN+rVV10 single point with Bader charges (13 atoms, 144 k-points, spin-polarised): 32 s on 16 vCPUs (Intel Xeon)."]}}